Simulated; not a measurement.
{"material": "amorphous SiO₂/largely crystalline HfO₂ with an oxide layer of 75% Bi and 25% La", "family": "dipole layers between amorphous silica and largely crystalline hafnia", "design": {"dopant": "La", "codopant": "Bi", "share": 75}, "added_cations_1e14_per_cm2": {"Bi": 5.44, "La": 1.81}, "method": "Learned potentials made this structure. NEP89 quenched the two films, and PET-MAD relaxed them, and then, with every mass set to 25 u, melted the middle of the stack at 5000 K, held it at 3200 K for 4.5 ps, cooled it to 1400 K in 9 ps and then to 100 K, and relaxed it. r²SCAN at 500 eV (PAW, Γ point, dipole correction) then relaxed it for up to 12 steps, towards 0.12 eV/Å. Atoms tagged 0 stayed where the potentials put them, and those tagged 2 moved as one body. The undoped stacks' and crystalline oxides' values were calculated beforehand in the DFT code, with the same PAW files. A threshold shift is the vacuum step of a blank, which is the same stack with a layer of HfO₂, less this stack's.", "check_against_measurements": "This method missed its check: for six elements, differences between mean shifts were 0.32 V off, where 0.25 was allowed and predicting no change gives 0.44. That supports a large change's direction, and not its size. The other quantities are unchecked. No measured shift was compared for Bi.", "limits": "There is no silicon channel, gate metal or fixed charge, and the layer was put at the interface by hand. The potentials have no explicit long-range electrostatics. PET-MAD's energies favour large dipoles more than r²SCAN's do, so it probably exaggerates differences between layers. The slab's free faces can set its gap. The melt's height is fixed by an assumed volume for each oxide, which the added thickness mostly repeats.", "note": "This is one small glass. Its step scatters from glass to glass by 0.6 to 1.2 V, depending on the layer, so only the mean of many is a prediction. A state's shares are as the DFT code divides it among the atoms, and another division would give other shares.", "zero_of_the_shifts": "The blank only adds HfO₂ to HfO₂, which should shift nothing, yet its vacuum step lies 0.26 ± 0.05 V from that of the stack with no layer, for an unknown cause. So the zero of these shifts is unsure by about that much, and those from the blank were mostly more negative than the measured ones.", "threshold_shift_of_all_cells_V": {"mean": -0.705, "standard_error": 0.06, "cells": 126, "mean_from_the_stack_with_no_layer": -0.448}, "r2SCAN": {"vacuum_step_hafnia_less_silica_eV": -0.76, "slab_gap_eV": 3.42, "highest_filled_state_shares": {"O": 0.82, "Si": 0.0, "Hf": 0.03, "La": 0.0, "Bi": 0.14}, "lowest_empty_state_shares": {"O": 0.42, "Si": 0.01, "Hf": 0.04, "La": 0.02, "Bi": 0.52}, "threshold_shift_V": -0.238, "largest_force_left_eV_per_angstrom": 0.118, "dopants": {"Bi": {"effective_coordination_number": 3.8, "oxygen_bond_angstrom": 2.18, "share_of_its_oxygens_on_Si": 0.16, "share_of_its_oxygens_on_Hf": 0.58}, "La": {"effective_coordination_number": 5.91, "oxygen_bond_angstrom": 2.459, "share_of_its_oxygens_on_Si": 0.21, "share_of_its_oxygens_on_Hf": 0.71}}, "Si_O_Si_bridges": 45, "oxygens_on_one_Si": 6, "O_O_bonds": 0}, "structure_from_the_learned_potentials": {"cell_angstrom": [10.5, 10.5, 30.0], "elements": "O O Si Si Si Si O Si O O O Si O O O O O O O O Si Si Si Si O O O O O O O Si O O O O O O Si O Si O O O Si Si Si Si O O Si Si Si O O O Si O O O O O O Si Si Si O O O O O O Hf O O O Hf O Hf O O Hf Hf O Hf O O O O Hf O Hf Hf O O O O O O O O O O O O O O O O Hf O O Hf Hf O Hf O O O O Hf Hf Hf O Hf Hf Hf Hf O O O O O O Hf O O O O Hf Hf O O Hf O La O O Bi O O O Bi O O Bi Bi Bi Bi O La O O O", "tags": "01000011111001110101001001000010001001101101101111101111101100010011000011211122222122212221112211222121211111121222211212121221121122211211212111111111111111111111", "positions_angstrom": [[1.488, 1.186, 7.122], [3.517, 1.487, 9.966], [5.208, 3.607, 6.467], [2.001, 6.512, 8.687], [0.108, 1.765, 7.817], [2.524, 10.424, 6.897], [9.76, 2.76, 11.388], [7.036, 0.247, 12.575], [2.98, 3.332, 11.707], [3.624, 0.727, 12.442], [6.697, 1.827, 12.127], [10.142, 4.735, 8.117], [2.964, 9.984, 8.415], [9.246, 8.052, 10.661], [4.677, 9.716, 10.497], [8.035, 0.244, 13.838], [0.076, 7.246, 5.323], [9.024, 7.252, 13.246], [6.92, 10.474, 6.335], [5.68, 9.899, 12.976], [5.449, 0.636, 6.669], [6.545, 5.991, 6.608], [3.977, 4.63, 11.647], [3.738, 6.014, 6.331], [5.057, 3.62, 8.083], [6.51, 3.635, 10.073], [7.717, 6.801, 5.852], [5.443, 2.107, 5.99], [2.614, 6.814, 5.499], [1.752, 9.341, 5.965], [2.356, 7.172, 10.111], [5.653, 4.68, 9.146], [9.348, 0.839, 7.308], [1.266, 7.563, 7.691], [3.958, 3.065, 18.676], [9.539, 5.99, 7.296], [3.376, 6.123, 7.916], [3.405, 8.481, 12.32], [9.252, 4.275, 11.03], [9.103, 8.836, 6.438], [4.328, 9.797, 12.097], [0.533, 1.97, 9.324], [10.342, 3.314, 7.336], [9.713, 0.128, 10.378], [6.61, 3.387, 11.674], [9.23, 7.217, 6.252], [2.858, 1.728, 11.428], [3.562, 9.651, 16.537], [4.488, 5.175, 10.189], [9.158, 4.415, 9.404], [0.011, 1.481, 10.746], [4.172, 0.146, 9.294], [2.465, 7.293, 11.728], [7.925, 4.29, 12.004], [10.094, 5.578, 11.49], [0.96, 7.589, 12.242], [9.906, 7.158, 11.919], [7.96, 9.428, 8.532], [1.327, 1.231, 11.628], [7.465, 9.957, 11.208], [6.523, 4.466, 6.041], [3.907, 4.44, 5.904], [3.986, 0.092, 6.149], [8.574, 9.473, 10.137], [1.427, 7.761, 6.075], [8.323, 10.082, 7.106], [5.336, 4.115, 12.405], [3.122, 5.872, 12.287], [5.176, 6.732, 6.141], [1.083, 5.178, 8.727], [6.45, 5.825, 8.259], [5.37, 0.556, 8.288], [7.503, 1.826, 20.534], [7.413, 3.135, 18.946], [7.474, 4.289, 22.855], [0.816, 5.973, 18.847], [5.806, 9.753, 19.184], [9.254, 5.713, 20.874], [7.475, 8.07, 24.234], [0.48, 6.823, 22.652], [3.975, 4.294, 22.864], [5.725, 5.405, 23.138], [3.973, 8.072, 24.24], [8.874, 5.476, 16.022], [5.725, 0.161, 23.146], [0.475, 4.293, 22.864], [9.224, 1.524, 24.626], [2.212, 5.63, 20.942], [2.224, 1.528, 24.634], [3.974, 2.824, 24.258], [5.725, 1.526, 24.624], [0.422, 7.074, 20.558], [7.424, 7.104, 20.493], [2.316, 3.026, 20.697], [2.225, 9.221, 24.671], [2.224, 3.973, 24.677], [6.499, 6.558, 15.248], [9.322, 10.087, 17.09], [9.221, 3.969, 24.676], [0.477, 9.547, 22.854], [3.967, 1.575, 22.671], [7.272, 5.814, 18.987], [2.223, 6.778, 24.617], [4.099, 5.58, 19.076], [7.473, 1.571, 22.669], [0.749, 3.115, 18.72], [9.302, 2.97, 20.627], [5.669, 2.94, 20.753], [2.515, 5.698, 17.005], [5.799, 4.372, 19.288], [7.428, 0.503, 18.957], [3.963, 6.823, 22.654], [9.158, 9.7, 19.208], [0.476, 8.071, 24.239], [5.727, 9.217, 24.666], [2.225, 0.167, 23.152], [7.475, 9.544, 22.848], [9.2, 8.228, 20.699], [5.858, 4.452, 17.143], [3.973, 9.548, 22.854], [2.178, 9.654, 19.524], [0.474, 2.824, 24.258], [3.984, 1.797, 20.547], [9.226, 6.774, 24.606], [0.532, 1.937, 20.553], [9.225, 5.404, 23.138], [2.224, 5.411, 23.143], [3.878, 6.994, 20.551], [0.508, 0.491, 19.129], [5.728, 3.97, 24.677], [3.925, 0.268, 19.196], [0.452, 8.456, 18.917], [5.723, 6.776, 24.604], [0.476, 1.576, 22.671], [7.474, 2.822, 24.254], [2.142, 8.234, 20.983], [9.162, 0.435, 20.938], [9.223, 9.214, 24.664], [5.053, 9.391, 17.26], [1.574, 7.514, 17.338], [9.226, 0.161, 23.147], [2.212, 0.516, 21.068], [7.473, 6.817, 22.65], [2.284, 4.46, 19.172], [3.474, 0.562, 15.792], [0.745, 1.313, 16.873], [9.302, 2.182, 16.015], [7.477, 8.504, 18.887], [2.085, 4.891, 15.098], [5.556, 8.204, 20.477], [0.37, 7.377, 15.875], [5.73, 5.694, 21.024], [4.284, 2.721, 16.395], [3.283, 7.963, 18.804], [2.105, 9.709, 17.4], [7.128, 4.599, 15.331], [7.881, 0.732, 16.01], [8.804, 7.514, 15.34], [9.181, 4.452, 18.944], [2.162, 3.054, 16.151], [4.884, 6.711, 16.849], [5.778, 0.426, 20.97], [4.118, 4.564, 15.114], [3.232, 8.146, 15.933]]}, "structure_after_r2SCAN": {"cell_angstrom": [10.5, 10.5, 30.0], "elements": "O O Si Si Si Si O Si O O O Si O O O O O O O O Si Si Si Si O O O O O O O Si O O O O O O Si O Si O O O Si Si Si Si O O Si Si Si O O O Si O O O O O O Si Si Si O O O O O O Hf O O O Hf O Hf O O Hf Hf O Hf O O O O Hf O Hf Hf O O O O O O O O O O O O O O O O Hf O O Hf Hf O Hf O O O O Hf Hf Hf O Hf Hf Hf Hf O O O O O O Hf O O O O Hf Hf O O Hf O La O O Bi O O O Bi O O Bi Bi Bi Bi O La O O O", "tags": "01000011111001110101001001000010001001101101101111101111101100010011000011211122222122212221112211222121211111121222211212121221121122211211212111111111111111111111", "positions_angstrom": [[1.488, 1.186, 7.122], [3.511, 1.5, 9.933], [5.208, 3.607, 6.467], [2.001, 6.512, 8.687], [0.108, 1.765, 7.817], [2.524, 10.424, 6.897], [9.805, 2.785, 11.411], [7.009, 0.191, 12.473], [2.935, 3.358, 11.657], [3.656, 0.775, 12.391], [6.687, 1.763, 11.993], [10.142, 4.735, 8.117], [2.964, 9.984, 8.415], [9.335, 8.05, 10.512], [4.67, 9.711, 10.487], [8.012, 0.223, 13.72], [0.076, 7.246, 5.323], [8.83, 7.342, 13.013], [6.92, 10.474, 6.335], [5.653, 9.883, 12.95], [5.449, 0.636, 6.669], [6.545, 5.991, 6.608], [3.964, 4.636, 11.649], [3.738, 6.014, 6.331], [5.057, 3.62, 8.083], [6.535, 3.626, 10.025], [7.717, 6.801, 5.852], [5.443, 2.107, 5.99], [2.614, 6.814, 5.499], [1.752, 9.341, 5.965], [2.336, 7.205, 10.091], [5.653, 4.68, 9.146], [9.348, 0.839, 7.308], [1.266, 7.563, 7.691], [3.571, 3.247, 18.136], [9.539, 5.99, 7.296], [3.376, 6.123, 7.916], [3.342, 8.527, 12.297], [9.246, 4.271, 11.022], [9.103, 8.836, 6.438], [4.297, 9.814, 12.077], [0.513, 1.955, 9.328], [10.342, 3.314, 7.336], [9.65, 0.163, 10.42], [6.606, 3.336, 11.612], [9.23, 7.217, 6.252], [2.85, 1.75, 11.391], [3.202, 9.819, 16.036], [4.502, 5.174, 10.194], [9.156, 4.405, 9.399], [0.004, 1.483, 10.758], [4.172, 0.146, 9.294], [2.431, 7.324, 11.702], [7.907, 4.248, 11.979], [10.073, 5.578, 11.48], [0.921, 7.572, 12.226], [9.871, 7.177, 11.83], [7.96, 9.428, 8.532], [1.332, 1.216, 11.619], [7.425, 9.826, 11.16], [6.523, 4.466, 6.041], [3.907, 4.44, 5.904], [3.986, 0.092, 6.149], [8.582, 9.456, 10.104], [1.427, 7.761, 6.075], [8.323, 10.082, 7.106], [5.325, 4.038, 12.354], [3.104, 5.907, 12.225], [5.176, 6.732, 6.141], [1.083, 5.178, 8.727], [6.45, 5.825, 8.259], [5.37, 0.556, 8.288], [7.122, 2.045, 20.007], [7.026, 3.347, 18.418], [7.082, 4.517, 22.325], [0.456, 6.18, 18.323], [5.423, 9.943, 18.678], [8.863, 5.93, 20.344], [7.083, 8.298, 23.704], [0.088, 7.051, 22.123], [3.583, 4.523, 22.335], [5.334, 5.634, 22.608], [3.581, 8.301, 23.71], [8.548, 5.691, 15.8], [5.333, 0.39, 22.617], [0.083, 4.522, 22.334], [8.833, 1.752, 24.097], [1.83, 5.841, 20.414], [1.832, 1.757, 24.104], [3.583, 3.053, 23.728], [5.333, 1.754, 24.094], [0.043, 7.274, 20.039], [7.045, 7.305, 19.969], [1.947, 3.248, 20.179], [1.833, 9.449, 24.141], [1.833, 4.202, 24.148], [6.214, 6.632, 14.724], [8.948, 10.248, 16.63], [8.829, 4.197, 24.146], [0.086, 9.776, 22.324], [3.575, 1.804, 22.141], [6.879, 6.027, 18.455], [1.831, 7.007, 24.088], [3.723, 5.782, 18.538], [7.081, 1.799, 22.139], [0.385, 3.323, 18.198], [8.918, 3.172, 20.094], [5.278, 3.153, 20.233], [2.133, 5.855, 16.48], [5.414, 4.583, 18.779], [7.043, 0.714, 18.42], [3.571, 7.052, 22.124], [8.796, 9.894, 18.739], [0.085, 8.299, 23.709], [5.335, 9.445, 24.136], [1.833, 0.395, 22.622], [7.083, 9.772, 22.318], [8.828, 8.438, 20.205], [5.476, 4.62, 16.637], [3.581, 9.776, 22.325], [1.795, 9.864, 19.017], [0.083, 3.052, 23.729], [3.601, 2.003, 20.022], [8.834, 7.002, 24.076], [0.157, 2.166, 20.028], [8.833, 5.633, 22.608], [1.832, 5.639, 22.613], [3.492, 7.194, 20.021], [0.126, 0.695, 18.623], [5.336, 4.199, 24.147], [3.549, 0.464, 18.676], [0.076, 8.659, 18.414], [5.331, 7.005, 24.075], [0.085, 1.804, 22.142], [7.083, 3.05, 23.725], [1.761, 8.449, 20.469], [8.765, 0.649, 20.423], [8.832, 9.442, 24.134], [4.688, 9.543, 16.755], [1.219, 7.698, 16.861], [8.834, 0.389, 22.618], [1.829, 0.74, 20.54], [7.081, 7.046, 22.121], [1.912, 4.659, 18.641], [3.151, 0.728, 15.293], [0.349, 1.482, 16.358], [8.861, 2.438, 15.736], [7.112, 8.711, 18.392], [1.664, 4.993, 14.626], [5.165, 8.405, 19.952], [-0.015, 7.619, 15.426], [5.345, 5.905, 20.496], [3.935, 2.858, 15.888], [2.892, 8.158, 18.288], [1.742, 9.903, 16.889], [6.924, 4.696, 14.99], [7.477, 0.94, 15.744], [8.417, 7.729, 15.049], [8.799, 4.659, 18.369], [1.8, 3.163, 15.649], [4.508, 6.836, 16.241], [5.397, 0.637, 20.438], [3.704, 4.678, 14.604], [2.859, 8.327, 15.411]]}, "run_times": ["melt and quench of 2 cells with the learned potential PET-MAD, 64 runs (164 atoms): 2,636 to 8,797 s each on 4 vCPUs (AMD EPYC, Intel Xeon).", "r²SCAN relaxation, 127 runs (164 atoms): 116 to 1,249 s each on 16 vCPUs (AMD EPYC, Intel Xeon).", "HSE06 single point, 4 runs (164 atoms): 659 to 1,110 s each on 16 vCPUs (Intel Xeon)."]}